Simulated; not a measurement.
{"step": "MoH2Cp2* → MoHCp2* + H*", "covered_by": "(Cp)*, 5 in the cell, or 3.0 a nm²", "abbreviations": {"Cp": "cyclopentadienyl, C5H5"}, "face": "tetragonal MoSi₂(112)", "about": "Part of a network of reactions for the thermal atomic layer deposition of MoSi2 on itself. The slab was cut from the crystal at rev-vdW-DF2's lattice (a = 3.215, c = 7.867 Å), and is 8.3 Å thick, with its lowest 57% of atoms held and Si outermost. In rev-vdW-DF2 it had the lowest surface energy of 19 endings of 9 low-index faces that aren't polar, each in its smallest cell, at chemical potentials midway between those of the film's equilibria with its two neighbouring solids. In rev-vdW-DF2's tests of this slab with Cl, CO and an adatom, a finer k-mesh than the energies' moved an energy of adsorption by up to 0.02 eV (1.8%), a wider cell (where the site was the same) by 0.03 eV (2.3%), and more held layers by 0.09 eV (7.4%), where the percentages are of those energies' mean size. Its outer atoms shift off their symmetric places, in patterns that lie within 0.02 eV a cell of one another. The film is taken to be this form of the crystal, though it may grow in another, or be amorphous.", "method": "Plane-wave PAW DFT in our DFT code. rev-vdW-DF2 made the structures and vibrations, from starts that learned potentials proposed, and r²SCAN+rVV10, optB88-vdW and RPBE are single points on those structures. optB88-vdW is close kin to rev-vdW-DF2, so their agreement shows little. RPBE has no dispersion, so it binds large fragments too weakly, to the slab and to each other. A star marks what is adsorbed. Energies are electronic, with no zero-point energy unless they say so. PET-MAD ran with D3 dispersion. The slab is Mo32Si80, with its lowest 64 atoms held, in a cell of 1.65 nm² by 27.5 Å, with a dipole correction. Its k-mesh is 2×2 shifted for structures and 2×2 shifted for energies, which are extrapolated from a Gaussian smearing of 0.2 eV. Each energy had a search for lower electronic states. rev-vdW-DF2's also tested for a magnet, and the other methods have spin only where it found one. In a bond or a structure the slab's atoms are marked (s) and the layer's (l), and z is from the slab's highest atom under the layer alone. Atoms count as bonded within 1.22 times the sum of their covalent radii plus 0.1 Å, and hollows of different stacking aren't told apart. Wavenumbers are with the slab held still, so by the reduced mass the stretch of a bond to one of its atoms is too low, by up to about half where that atom is much the lighter. The layer is held still too, so the stretch of a heavy atom's bond to one of its light atoms can be several times too low. The layer's copies are spectators, and whatever the equation names is added to them. Every structure has that same count, which stay whole on the slab but are arranged anew, and its energy is taken against the layer alone, as its own search arranged it, which needn't be the lowest way. What is added can squeeze the spectators into the rest of a small cell, which can cost more than on a wide face at this coverage. Only a metal atom that is added, bare or in a complex, may bond to spectators, and not if one of its ligands is their like. Any other bond to one counts as another species, and so as another step. Whether such a layer would form, or last at a process's temperature, isn't tested here. Each reactant and product is at its lowest found, in a cell of its own with the whole layer. But MoH2Cp2* was sought by landing the free molecule, so a lower form may lie behind a barrier. A path may pass through such a form, and the values still count from the given one.", "the_layer_alone_in_rev-vdW-DF2": {"copies_by_their_bonds": {"C to 1 Si": 5}}, "search": "The learned potential PET-MAD began 18 scans and 40 guesses with the bonds half made, tried tops in 64 further arrangements of the spectators, and refined the lowest. A further search put DFT's top on the clean face among the spectators. DFT tried only the lowest few paths, and a lower one may exist. Moves between sites, of the spectators too, are taken to be faster than the step.", "known_errors": ["Against 15 barriers of small molecules on Ru, Rh, Ir and NiAl, derived from measurements (three are those of functionals that match molecular beams, one of them RPBE), the mean absolute error was 0.41 eV (46% of the mean size) in rev-vdW-DF2, 0.50 (55%) in r²SCAN+rVV10, 0.35 (39%) in optB88-vdW and 0.16 (18%) in RPBE. On average rev-vdW-DF2 put the 7 from the gas 0.56 eV (77%) too low, the 5 splittings on the surface 0.29 eV (31%) too low and the 3 recombinations 0.28 eV (22%) too high. In rev-vdW-DF2, 29 differences between them of over 0.2 eV (0.87 on average) were 58% off, and 86% had the right sign. So rev-vdW-DF2 missed our pass mark (0.2 eV and 25%, with differences under 50% off and 85% right in sign). RPBE met it. Trends between faces are barely tested. No measured case had a halogen, a precursor or a large ligand, or was on Mo or a silicide.", "In all 26 whole reactions that were checked against tabulated enthalpies (of metal halides, carbonyls and RuO₄), all four methods put the way from the gaseous precursor to the film too far uphill, by a mean 1.6 to 1.9 eV a molecule (47% to 57% of the mean size). Their spread doesn't show this error, and how it's shared among the steps is unknown.", "That check is of clean faces. Among spectators only two values were checked, water's binding among O on Ru and CO's barrier to burning among O on Rh (with 0.44 of a layer, against the measured 0.5), and the mean absolute error was 0.18 eV (20% of the mean size) in rev-vdW-DF2, 0.33 (37%) in r²SCAN+rVV10, 0.18 (21%) in optB88-vdW and 0.27 (30%) in RPBE. These are too few for a pass.", "A lower arrangement may exist. A fragment that is no step's reactant has seldom had such a start.", "Of 161 random states and tops on covered faces, a search twice as long from another seed found one lower by over 0.1 eV for 29 (18%), by 1.12 eV at most, and only a higher one for 25. It found one for 1 of the 2 that had none.", "In 14 random cases with no spin in the narrower cells, VASP's r²SCAN+rVV10 gave the saddles' heights over their two ends within 0.008 eV of this program's on average (1.0% of their mean size), and 0.04 eV at worst."], "outcome": "The top is a saddle that was converged on DFT's forces, with a negative curvature along its mode. DFT relaxations from its two sides gave the structures before and after it. Those could stop at 0.05 eV/Å, so either may be a shelf and no true minimum.", "top_above_the_reactants_eV": {"covered": {"rev-vdW-DF2": 0.67, "r²SCAN+rVV10": 0.74, "optB88-vdW": 0.7, "RPBE": 0.91, "range": "0.24 eV, 32% of their mean size (0.07 eV without RPBE)"}, "clean": {"rev-vdW-DF2": 0.37, "r²SCAN+rVV10": 0.4, "optB88-vdW": 0.42, "RPBE": 0.55}}, "top_above_the_free_molecule_eV": {"covered": {"rev-vdW-DF2": -0.23, "r²SCAN+rVV10": -0.35, "optB88-vdW": -0.47, "RPBE": 2.22, "range": "2.69 eV, 329% of their mean size (0.24 eV without RPBE)", "signs": "differ, but only by RPBE's"}, "clean": {"rev-vdW-DF2": -0.97, "r²SCAN+rVV10": -1.05, "optB88-vdW": -0.99, "RPBE": 0.45}}, "rise_of_the_top_from_the_clean_face_eV": {"rev-vdW-DF2": 0.75, "r²SCAN+rVV10": 0.71, "optB88-vdW": 0.52, "RPBE": 1.77, "range": "1.25 eV, 133% of their mean size (0.23 eV without RPBE)", "signs": "agree"}, "rates": {"about": "By transition-state theory, at kT/h over the highest in free energy of the top and the two sides, with no tunnelling, diffusion or count of equivalent paths. Where two fragments meet, a constant is per site, and is to be multiplied by both coverages. The adsorbate's atoms vibrate harmonically on a rigid slab, with imaginary modes and those under 50 cm⁻¹ raised to that, which understates the entropy of what is loosely bound. They leave out the layer's own vibrations and the entropy of its arrangements. The products apart have no energy here, so no rise to them is counted.", "°C": [200, 300, 400], "forward": {"rev-vdW-DF2_zero_point_change_to_the_top_eV": -0.05, "rev-vdW-DF2_prefactor_over_the_top_at_300_°C_per_s": "4.6e+12", "log10_rate_constant_per_s": {"rev-vdW-DF2": [6.0, 7.2, 8.1], "r²SCAN+rVV10": [5.3, 6.6, 7.6], "optB88-vdW": [5.7, 7.0, 7.9], "RPBE": [3.4, 5.1, 6.3], "range": [2.6, 2.1, 1.8], "range_without_RPBE": [0.7, 0.6, 0.5]}}, "from_the_gas": {"about": "Of an ideal gas that is trapped at every collision, and then either leaves or takes this step, on 15 sites a nm². It assumes a free way to where the path begins, which may be a ready hole in the layer, so the real chance may be orders of magnitude lower.", "collisions_per_site_and_s_at_10_Pa": [5300.0, 4900.0, 4500.0], "log10_chance_per_collision_if_the_way_in_is_free": {"rev-vdW-DF2": [-3.3, -3.6, -3.7], "r²SCAN+rVV10": [-2.0, -2.5, -2.8], "optB88-vdW": [-0.7, -1.4, -1.9], "RPBE": [-29.4, -25.1, -22.1], "range": [28.7, 23.7, 20.2], "range_without_RPBE": [2.6, 2.2, 1.8]}}}, "in_rev-vdW-DF2": {"apart": {"MoH2Cp2*": "H to 1 Si"}, "along_the_path": {"before": {"eV_against_the_top_on_the_structures_mesh": -0.67, "parting_Mo1–H22_Å": 1.81, "bonded": "H to 1 Si"}, "top": {"eV_against_the_top_on_the_structures_mesh": 0.0, "parting_Mo1–H22_Å": 2.52, "bonded": "Mo to 1 Si; H to 1 Si"}, "after": {"eV_against_the_top_on_the_structures_mesh": -0.72, "parting_Mo1–H22_Å": 4.06, "bonded": "Mo to 1 Si; H to 1 Mo and 1 Si"}}, "at_the_top": {"bonds_to_the_slab_Å": {"Mo1–Si(s)": [2.76], "H22–Si(s)": [1.63]}, "own_bonds_Å": {"Mo1–C2": 2.29, "Mo1–C4": 2.32, "C2–C4": 1.42, "Mo1–C6": 2.32, "C4–C6": 1.43, "Mo1–C8": 2.32, "C6–C8": 1.42, "Mo1–C10": 2.29, "C2–C10": 1.43, "C8–C10": 1.43, "Mo1–C12": 2.27, "Mo1–C14": 2.27, "C12–C14": 1.43, "Mo1–C16": 2.31, "C14–C16": 1.43, "Mo1–C18": 2.33, "C16–C18": 1.42, "Mo1–C20": 2.31, "C12–C20": 1.43, "C18–C20": 1.43, "Mo1–H23": 1.7}, "bader_charge_e": -0.12, "bader_charges_e": {"Mo1": 1.18, "C2": -0.13, "C4": -0.12, "C6": -0.15, "C8": -0.14, "C10": -0.13, "C12": -0.14, "C14": -0.14, "C16": -0.14, "C18": -0.14, "C20": -0.11}, "work_function_eV": {"the_layer_alone": 4.54, "with_it": 3.81}, "wavenumbers_cm-1": "808i 57 76 83 90 108 119 132 163 192 307 334 340 355 407 419 560 577 586 589 595 601 749 784 799 801 813 823 826 828 832 845 860 887 901 902 922 993 995 996 1007 1042 1047 1052 1064 1108 1110 1236 1242 1344 1356 1358 1363 1397 1402 1409 1412 1474 1853 3069 3101 3104 3132 3144 3150 3152 3162 3167 3172", "to_the_nearest_spectators_Å": ["H3–H(l) 2.05", "H17–C(l) 2.32", "H9–C(l) 2.34"], "structure_Å": "Mo1 0.00 0.00 2.97; C2 1.59 -1.09 4.20; H3 1.42 -2.02 4.74; C4 2.10 -0.97 2.88; H5 2.31 -1.80 2.20; C6 2.25 0.42 2.59; H7 2.58 0.83 1.63; C8 1.85 1.17 3.73; H9 1.87 2.25 3.83; C10 1.45 0.23 4.72; H11 1.12 0.49 5.73; C12 -1.75 -0.87 4.13; H13 -1.69 -1.79 4.70; C14 -1.49 0.45 4.62; H15 -1.19 0.71 5.63; C16 -1.74 1.39 3.57; H17 -1.68 2.47 3.65; C18 -2.18 0.64 2.44; H19 -2.46 1.05 1.47; C20 -2.18 -0.74 2.78; H21 -2.44 -1.56 2.11; H22 0.22 1.59 1.02; H23 -0.06 -1.41 2.02; Si(s) -0.11 0.20 0.21; H(l) -0.11 -3.15 3.99; C(l) -2.63 4.36 2.69; C(l) 1.34 4.10 2.50"}}, "notes": ["MoH2Cp2* is bound differently on the clean face (Mo to 1 Si; H to 1 Si), so the two faces' values are of unlike states.", "In RPBE the reactant lies above the free molecule at this structure, so barriers and rates from that state mean little there."], "doubts": ["The barrier to getting through the layer from the gas has no estimate here, and may be what limits this step.", "Some of these results are doubtful; see the notes after them."], "notes_on_the_results": {"doubts": ["In rev-vdW-DF2 1 of 4 starts of MoH2Cp2* on the clean face didn't stay as they were. The lowest of those became MoHCp2* + H*, 0.60 eV below the given state, which may be short-lived."]}, "run_times": ["a search for a fragment's layers with the learned potential PET-MAD (212 atoms): 7,600 s on 16 vCPUs (AMD EPYC).", "anneals by molecular dynamics, and relaxations with a learned potential, and not DFT (162 atoms): 131 s on one shared H100.", "relaxations with a learned potential, and not DFT (162 atoms): 3 s on one shared H100.", "rev-vdW-DF2 relaxation of a slab in our DFT code, 5 runs (162 atoms): 336 to 717 s each on 16 vCPUs (AMD EPYC, Intel Xeon).", "rev-vdW-DF2 single point on a slab in our DFT code, with a search for lower electronic states, 3 runs (162 to 185 atoms): 34 to 1,001 s each on 16 vCPUs (AMD EPYC, Intel Xeon).", "a search for a fragment's poses with the learned potential PET-MAD (135 atoms): 1,533 s on 16 vCPUs (AMD EPYC).", "a search for a step's saddles with the learned potential PET-MAD, 3 runs (135 to 185 atoms): 1,582 to 4,537 s each on 16 vCPUs (AMD EPYC, Intel Xeon).", "a search for a fragment's poses among spectators with the learned potential PET-MAD (185 atoms): 2,277 s on 16 vCPUs (AMD EPYC).", "rev-vdW-DF2 search for a saddle and its ends in our DFT code, with the learned potential PET-MAD choosing the steps, 3 runs (185 atoms): 1,773 to 5,300 s each on 16 vCPUs (Intel Xeon).", "r²SCAN+rVV10 single point on a slab in our DFT code, with a search for lower electronic states, 2 runs (162 to 185 atoms): 112 to 139 s each on 16 vCPUs (AMD EPYC).", "optB88-vdW single point on a slab in our DFT code, with a search for lower electronic states, 2 runs (162 to 185 atoms): 54 to 67 s each on 16 vCPUs (AMD EPYC).", "RPBE single point on a slab in our DFT code, with a search for lower electronic states, 2 runs (162 to 185 atoms): 49 to 60 s each on 16 vCPUs (AMD EPYC, Intel Xeon).", "rev-vdW-DF2 force constants of an adsorbate by finite differences in our DFT code, 4 runs (185 atoms): 960 to 1,710 s each on 16 vCPUs (AMD EPYC, Intel Xeon)."]}